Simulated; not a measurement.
{"formula": "TaV2Mo6", "space_group": "P-1", "property": "plasma frequency and Fermi velocity", "method": {"name": "r²SCAN", "program": "The DFT code and BoltzTraP2 26.3.1", "known_error": "In our tests on 28 metals, its plasma frequencies missed the measured ones by 13% in the median and were mostly too high, most of all in the magnets Fe and FeSn, at 1.7 and 2.6 times the measured."}, "notes": ["BoltzTraP2 interpolated the bands from 6050 irreducible k-points. The sums over the Fermi surface are at 300 K, without spin–orbit coupling. The plasma frequency is Drude's, unscreened. All electrons are taken to have one mean free path λ, which isn't calculated. Correlations that make electrons heavier are left out."], "structure": {"cell": {"a": 2.74, "b": 6.762, "c": 7.66, "alpha": 100.87, "beta": 90.46, "gamma": 97.68}, "sites": [["Ta", "1a", 0, 0, 0], ["V", "2i", 0.3362, -0.0001, 0.6604], ["Mo", "2i", 0.1098, 0.3277, 0.5541], ["Mo", "2i", 0.2244, 0.6672, 0.1148], ["Mo", "2i", 0.4461, 0.3341, 0.2264]], "relaxed_in": "r²SCAN", "starting_structure": "a calculated one from the Alexandria database"}, "values": {"plasma_frequency_eV": 6.68, "rms_fermi_velocity_1e5_m_per_s": 6.99, "resistivity_times_mean_free_path_1e-16_ohm_m2": 8.26, "lowest_plasma_frequency_eV": 6.1, "highest_plasma_frequency_eV": 7.28, "resistivity_times_mean_free_path_along_best_axis_1e-16_ohm_m2": 7.04, "resistivity_times_mean_free_path_along_worst_axis_1e-16_ohm_m2": 9.74}, "ground_state": {"method": "r²SCAN", "program": "dft", "energy_above_hull_meV_per_atom": 67, "magnetic_order": "none"}, "notes_on_the_results": {"notes": ["The plasma frequency is 7.28 eV at 2° from a, 6.61 at 7° from c and 6.10 at 7° from the normal to the ac plane, with a root mean square of 6.68. On their own k-mesh, these sums have 0.54 states per eV and atom at the Fermi level.", "The resistivity times λ is 7.04 × 10⁻¹⁶ Ω m² at 6° from a, 8.42 at 9° from c and 9.74 at 6° from the normal to the ac plane, with a harmonic mean of 8.26."]}, "run_times": {"this_property": ["r²SCAN single point with band energies, 12 runs (9 atoms, 336 k-points): from 12 s (bands at 320 k-points) to 30 s (bands at 1,082 k-points) on 16 vCPUs (AMD EPYC), summing to 4.7 min.", "BoltzTraP2, band interpolation and Boltzmann transport, 3 runs (9 atoms): from 14 s (11 bands, 272 irreducible k-points) to 46 s (11 bands, 2,164 irreducible k-points) on 4 vCPUs (AMD EPYC), summing to 78 s.", "BoltzTraP2, band interpolation and Boltzmann transport (9 atoms, 11 bands, 6,050 irreducible k-points): 80 s on 32 vCPUs (AMD EPYC).", "Together these used 2.0 vCPU-hours."]}}